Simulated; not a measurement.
{"material": "amorphous Zr₇₂Si₂₁Al₇ oxide", "nominal_atomic_percent": {"Al": 2.36, "O": 66.27, "Si": 7.08, "Zr": 24.28}, "how_its_cells_were_made": "The learned potential PET-MAD-S 1.6 cooled 6 melts of about 99 atoms (starting temperature 3700 to 3900 K) at 81 to 86 K/ps, with its pressure corrected to DFT's, to 45% of their starting temperature, and then to 300 K in a few ps. VASP, in r²SCAN+rVV10 without spin, then relaxed each glass's atoms and volume at 0 K. Springs kept the hot anions from pairing. So fast a quench leaves more disorder than a real glass has, and the composition may really crystallise or unmix.", "cell": "Number 4 of 6. One cell's values scatter about the glass's.", "atoms_in_the_cell": {"Al": 4, "O": 68, "Si": 7, "Zr": 24}, "structure": {"method": "A learned potential's quench, last relaxed in r²SCAN+rVV10 by our DFT code.", "cubic_cell_side_angstrom": 10.826, "positions_angstrom": {"Al": [[7.37, 0.68, 10.38], [4.35, 8.33, 4.08], [8.63, 5.13, 7.51], [10.18, 10.5, 6.33]], "O": [[9.74, 3.04, 1.69], [8.34, 3.35, 7.04], [5.22, 4.91, 4.13], [2.0, 7.24, 1.12], [7.47, 2.17, 9.42], [7.18, 3.24, 1.59], [3.22, 9.35, 6.47], [6.85, 5.71, 7.21], [4.54, 2.54, 2.47], [1.41, 6.15, 5.3], [8.99, 10.6, 4.89], [4.11, 2.71, 8.41], [10.63, 1.35, 5.89], [3.08, 3.36, 4.77], [4.48, 7.6, 0.11], [0.03, 0.34, 0.98], [5.75, 5.51, 1.21], [5.14, 3.08, 10.74], [0.16, 5.5, 2.6], [0.96, 2.59, 10.47], [10.51, 5.02, 7.63], [8.42, 0.88, 7.15], [3.82, 9.66, 9.06], [8.26, 5.86, 0.94], [6.87, 6.96, 9.69], [2.6, 8.78, 4.07], [2.79, 0.84, 5.65], [8.34, 8.86, 2.59], [8.25, 4.71, 9.31], [4.23, 4.57, 6.81], [2.92, 6.17, 3.23], [5.72, 0.12, 10.3], [7.72, 6.65, 3.57], [2.63, 9.81, 1.38], [5.06, 7.6, 8.0], [3.0, 4.26, 1.07], [8.88, 10.65, 9.92], [1.42, 2.59, 2.71], [1.14, 9.29, 10.14], [4.59, 7.03, 5.31], [5.1, 9.76, 4.76], [10.25, 3.46, 4.62], [2.6, 4.81, 8.98], [1.14, 7.59, 7.94], [9.49, 8.22, 10.44], [10.04, 2.26, 8.73], [2.02, 0.66, 8.84], [0.93, 9.7, 5.98], [8.12, 0.83, 1.16], [3.2, 1.54, 0.51], [6.92, 9.41, 8.25], [7.68, 4.22, 4.43], [0.24, 8.71, 1.85], [4.9, 0.55, 7.4], [5.82, 2.23, 5.31], [10.24, 7.44, 4.36], [9.13, 6.93, 8.22], [0.22, 5.11, 10.46], [1.51, 0.23, 3.85], [5.26, 5.09, 9.13], [8.96, 5.88, 5.85], [10.61, 10.28, 8.12], [6.92, 8.13, 5.67], [5.13, 7.63, 2.66], [7.97, 1.85, 3.48], [9.49, 8.75, 6.55], [1.7, 3.04, 6.9], [7.1, 8.96, 0.51]], "Si": [[3.97, 2.91, 1.01], [1.55, 8.77, 0.78], [2.29, 10.1, 5.14], [3.98, 4.33, 8.39], [8.39, 2.22, 1.96], [6.03, 6.4, 8.43], [8.51, 2.16, 8.17]], "Zr": [[0.21, 0.74, 9.76], [1.29, 2.31, 4.86], [9.4, 5.22, 3.97], [9.43, 6.19, 10.16], [8.79, 2.06, 5.34], [3.87, 6.26, 1.42], [5.28, 9.41, 6.69], [8.83, 8.99, 8.53], [6.94, 7.31, 1.7], [4.12, 2.2, 6.34], [10.75, 6.93, 6.57], [1.14, 7.22, 3.23], [0.9, 3.76, 8.55], [8.53, 8.68, 4.62], [6.54, 6.12, 5.17], [6.06, 3.16, 3.59], [1.78, 0.72, 1.93], [4.05, 0.85, 9.38], [1.88, 9.4, 8.08], [3.3, 5.35, 5.09], [0.73, 3.9, 1.22], [5.57, 8.81, 9.89], [9.26, 9.65, 1.04], [6.76, 4.35, 10.73]]}}, "density": {"method": "The volume that VASP's r²SCAN+rVV10 gave after the learned potential's quench.", "known_error": "It was 4% from the measured density (root mean square) in 45 oxide glasses and dense films.", "g_per_cm3": 4.69}, "thermal_conductivity": {"method": "Calculated by the harmonic theory of Allen and Feldman, in r²SCAN+rVV10 without spin, by our plane-wave PAW DFT code. That relaxed the cell's atoms again at its volume, to 0.003 eV/Å, and found its force constants by perturbation theory, at 500 eV and Γ. They were interpolated to 4×4×4 wavevectors, with the long-ranged forces of the Born charges. A mode's diffusivity sums its couplings to the others by the heat flux, and we gave that sum's delta function a Gaussian's standard deviation of 1.2 meV, which is four spacings of the lower half of the modes. The modes have Bose–Einstein statistics, and the structure is frozen at every temperature. Anharmonicity, the long free paths of sound waves, any electrons' heat and a film's interfaces are left out.", "known_error": "It usually reads low, and it failed its check on films. For about 55 bulk oxide glasses at room temperature, it gave a median 0.8 of the measured value, and 0.65 to 1.1 for eight in ten. About a quarter of those were measured as diffusivities, which we multiplied by our own heat capacities. For 19 oxide and nitride films the median was 0.8 too, but that range was 0.5 to 1.6, and it predicted the changes between one laboratory's films no better than assuming none. In–Zn and In–Ga–Zn oxides read 0.45 to 0.75, and no oxide of Hf or Zr could be checked. Other temperatures are nearly unchecked, and the cold values can be much lower still, as Si₃N₄'s was at 100 K.", "at_300_k_w_per_m_k": 0.958, "along_x_y_and_z_at_300_k_w_per_m_k": [0.95, 0.93, 0.993], "by_temperature_w_per_m_k": {"100 K": 0.451, "150 K": 0.645, "200 K": 0.785, "250 K": 0.886, "300 K": 0.958, "400 K": 1.05, "500 K": 1.1, "600 K": 1.13}}, "dielectric_response": {"method": "Perturbation theory in r²SCAN+rVV10 by our DFT code, on a shifted 2×2×2 mesh, with the ions' part from the harmonic modes at Γ. One soft mode can dominate that part in a cell.", "known_error": "These weren't themselves checked against measurements. In 356 oxide cells both constants were a median 2% above those of a method in VASP, whose static constant erred by about 25% against measured oxides. That one was 1.6 to 1.8 times too high for five of nine films with much La or Zr, and only 0.4 to 0.6 of the four highest measured constants, those of Nb₂O₅, SrTa₂O₆, LaLuO₃ and a bismuth borate.", "electronic_dielectric_constant": 4.02, "static_dielectric_constant": 18.2, "mean_born_charges_e": {"Al": 3.05, "O": -2.33, "Si": 3.55, "Zr": 5.04}}, "run_times": ["r²SCAN+rVV10 relaxation, perturbation theory with a field and Allen–Feldman sums in our DFT code (103 atoms): 489 s on 16 vCPUs (AMD EPYC)."]}